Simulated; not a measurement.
{"formula": "Ti4GaAl", "space_group": "C2/m", "property": "Bader charges", "method": {"name": "r²SCAN, with Bader's analysis of the density", "program": "our DFT code", "known_error": "In our tests on over 100 crystals, our DFT code's and VASP's mean charges of an element differed by 0.01 e in the median, and by about 0.3 e at most, in perchlorates, where our DFT code's match a calculation with all the electrons."}, "notes": ["A Bader charge is not an oxidation state: in a salt it's usually smaller, and in an alloy it also counts how the atoms share the space.", "Our own script averages the atoms' charges, and gives any maximum of the density on a bond between two like atoms of a non-metal or metalloid to those atoms.", "Electrons between the atoms, as in an electride, count as an atom's unless the density has a maximum there."], "structure": {"cell": {"a": 9.367, "b": 3.701, "c": 5.933, "beta": 108.45}, "sites": [["Ti", "4i", 0.3359, 0, 0.1666], ["Ti", "4i", 0.3361, 0, 0.6692], ["Ga", "2a", 0, 0, 0], ["Al", "2c", 0, 0, 0.5]], "relaxed_in": "r²SCAN", "starting_structure": "a calculated one from the Alexandria database"}, "values": {"mean_charges_e": {"Ti": 0.56, "Ga": -1.37, "Al": -0.87}, "mean_basin_volumes_Å3": {"Ti": 14.1, "Ga": 21.4, "Al": 19.7}}, "ground_state": {"method": "r²SCAN", "program": "our DFT code", "energy_above_hull_meV_per_atom": 59, "magnetic_order": "none"}, "run_times": {"this_property": ["Our DFT code, r²SCAN single point with Bader charges (6 atoms, 972 k-points): 33 s on 4 vCPUs (AMD EPYC)."]}}